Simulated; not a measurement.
{"formula": "BiSnSbO6", "space_group": "P-31c", "property": "point defect", "of": {"defect": "Zr on Bi's site"}, "method": {"name": "r²SCAN supercell at one k-point, searched from several starting structures in PBEsol, corrected for its size, and set against HSE06's band edges", "program": "VASP 6.6.1, with our DFT code for the band edges and the permittivity, and pydefect 0.10.1 for the correction"}, "notes": ["Charges from +1 to −1 were calculated, in a supercell of 72 atoms whose images lie 9.9 Å apart. There, at one mean-value k-point, away from Γ, VASP relaxed eleven defect structures with PBEsol, and then, with r²SCAN, the best at each charge that the defect held. A relaxation stops, often at its first step in the second functional, once it is predicted to gain under 4 meV more in the first or 8 meV in the second, and that gain is counted. One that runs out of steps may have up to 50 meV left. The size correction (after Kumagai and Oba) uses a static permittivity of 23 to 24 by axis.", "Where Zr has a partly filled d or f shell, its levels are less sure, since r²SCAN misplaces such a shell.", "Each charge's spin was chosen at a k-point that splits degenerate levels, and in PBEsol unless another came close there, so a higher one may be the true one. Only the nearest neighbours are listed, so longer bonds may be left out. In such a compound of Bi, HSE06's gap may be too wide as well as too narrow, and the levels' depths err with it. The edges' error also passes into the formation energies of charged states, and of those with a shallow or localised carrier.", "The remaining notes are on the crystal's structure and ground state.", "With spin–orbit coupling a gap in r²SCAN is usually too narrow, so it needn't be nearer the real one than the gap without."], "caution": "Some of these results are doubtful; see the notes after them.", "values": {"host_band_gap_eV": 3.44, "stable_charges": null, "transition_levels": [{"charges": "+1/0", "above_valence_band_eV": null, "below_conduction_band_eV": null}, {"charges": "0/-1", "above_valence_band_eV": null, "below_conduction_band_eV": null}], "formation_energy_with_fermi_level_at_valence_band_top_eV": {"+1": -0.56, "0": null, "-1": 5.28}, "formation_energy_with_fermi_level_in_mid_gap_eV": 1.16, "growth_for_these_energies": {"favours_the_defect": "most", "chemical_potentials_from_elements_at_0_K_eV": {"Zr": -9.03, "Bi": -2.36}, "in_equilibrium_with": ["the phases into which the crystal would decompose, in its place", "solid BiSbO₄ from the Materials Project", "solid ZrO₂ from the Materials Project", "solid BiSb₃O₈ from our own calculations"]}, "unpaired_electrons": {"+1": 0, "0": 1, "-1": 0}}, "structure": {"cell": {"a": 5.359, "c": 9.925}, "sites": [["Bi", "2b", 0, 0, 0], ["Sn", "2c", "1/3", "2/3", 0.25], ["Sb", "2d", "2/3", "1/3", 0.25], ["O", "12i", 0.0104, 0.3699, 0.6395]], "relaxed_in": "r²SCAN", "starting_structure": "a calculated one from the Alexandria database"}, "ground_state": {"method": "r²SCAN", "program": "our DFT code", "energy_above_hull_meV_per_atom": 29, "magnetic_order": "none"}, "notes_on_the_results": {"notes": ["Aligned by the mean electrostatic potential, HSE06's valence-band top lies 0.48 eV below r²SCAN's, and its conduction-band bottom 0.21 eV above r²SCAN's, whose gap is 2.75 eV with the supercell's settings. These values leave out spin–orbit coupling, which narrows the ground state's gap by 0.38 eV. Unless it is said below, a deep level stays put while those edges move, so its depth changes by that edge's shift.", "At a charge of +1, it has 6 O at 2.18 to 2.22 Å, where Bi had 6 O at 2.40 Å. At a charge of −1, it has 6 O at 1.91 to 2.27 Å, where Bi had 6 O at 2.40 Å. At a charge of 0 the defect has the localised electron. 30% of its orbital is on one Sb, with 47% in all on five O nearby. The Sb's 6 bonds to O, of 1.98 to 2.07 Å, lengthen by between 0.01 and 0.32 Å.", "These energies put the crystal 29 meV per atom above its competing phases of other formulas, which is within the functional's error, so it is taken as level with them, which narrows the chemical potentials' range or fixes them.", "The following capture's numbers are only for information, and aren't settled, since the energy of one of its two charges isn't. At a charge of 0 the defect can capture a hole from the valence-band top, which frees 2.90 eV. The atoms then move, by 2.2 amu^½ Å in mass-weighted distance, and give 1.36 eV to phonons, so the emission peaks at 1.55 eV. Of that relaxation, 0.28 eV is the correction for the cell's size, mostly for the ions' polarisation beyond it. The motion and its forces are only those within the cell. By the forces that set off that motion, the phonons' mean energy is 61 meV, and so the Huang–Rhys factor is 22. That makes the band 0.68 eV wide at half its height in the cold, and 0.74 eV at 300 K. The two states' parabolas cross 0.44 eV up, which is the classical barrier to capture without light. Any error in HSE06's gap passes into these energies.", "At a charge of 0 the electron is loosely trapped. In our tests such ones came out up to 1.1 eV deeper than in HSE06, so that charge's energy and levels aren't settled.", "These numbers aren't settled, and are only for information. The charges that came out stable are +1, 0 and −1. With the Fermi level at the valence-band top, the formation energy came out at 2.35 eV at a charge of 0. A localised carrier's energy is from an orbital of the distorted cell without it, and moves with its band edge from r²SCAN to HSE06. Counted from the valence-band top, the runs put the level (+1/0) at 2.90 eV and the level (0/−1) at 2.94 eV.", "O₂ is taken as no richer than at 1000 K and 1 bar, and all else is at 0 K. With the Fermi level less than 0.56 eV above the valence-band top its energy is below zero, so it would form until it had pushed the Fermi level back.", "The remaining notes are on the crystal's structure and ground state.", "Without spin–orbit coupling, a wide gap in r²SCAN of an oxide of Bi is typically within about 10% of the measured edge of absorption."], "on_the_method": {"known_error": "Twenty donors' levels were 0.15 eV from measured ones on average, but the seven deeper than 0.1 eV were 0.4 off and the worst 1.4; formation energies were 0.5 eV off for Schottky and Frenkel pairs, nearly all in halides, and a like calculation of neutral oxygen vacancies was 0.8 eV off."}}, "run_times": {"this_property": ["Our DFT code, r²SCAN single point (18 atoms, 48 k-points): 13 s on 4 vCPUs (AMD EPYC).", "Our DFT code, HSE06 single point (18 atoms, 48 k-points): 42 s on 16 vCPUs (AMD EPYC).", "Our DFT code, r²SCAN single point with band energies (18 atoms, 75 k-points, bands at 4 k-points): 10 s on 4 vCPUs (AMD EPYC).", "Our DFT code, r²SCAN DFPT Γ-point phonons, permittivity and Born charges with their ground state (18 atoms, 48 k-points, further k-points of its own for the field's response): 47 s on 16 vCPUs (AMD EPYC).", "pydefect, finite-size charge corrections, 14 runs: 2 to 3 s each on 4 vCPUs, summing to 33 s.", "Its runs, timed or not, include those on the perfect crystal, and any on an element, but not those behind its hull of competing phases."]}}